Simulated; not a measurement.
{"material": "amorphous SiO₂/largely crystalline HfO₂ with an oxide layer of 75% Sr and 25% Zr", "family": "dipole layers between amorphous silica and largely crystalline hafnia", "design": {"dopant": "Sr", "codopant": "Zr", "share": 25}, "added_cations_1e14_per_cm2": {"Sr": 5.44, "Zr": 1.81}, "method": "Learned potentials made this structure. NEP89 quenched the two films, and PET-MAD relaxed them, and then, with every mass set to 25 u, melted the middle of the stack at 5000 K, held it at 3200 K for 4.5 ps, cooled it to 1400 K in 9 ps and then to 100 K, and relaxed it. r²SCAN at 500 eV (PAW, Γ point, dipole correction) then relaxed it for up to 12 steps, towards 0.12 eV/Å. Atoms tagged 0 stayed where the potentials put them, and those tagged 2 moved as one body. The undoped stacks' and crystalline oxides' values were calculated beforehand in the DFT code, with the same PAW files. A threshold shift is the vacuum step of a blank, which is the same stack with a layer of HfO₂, less this stack's.", "check_against_measurements": "This method missed its check: for six elements, differences between mean shifts were 0.32 V off, where 0.25 was allowed and predicting no change gives 0.44. That supports a large change's direction, and not its size. The other quantities are unchecked. Measured with Sr alone, in other stacks: the most negative of five caps of unknown dose (Kirsch et al., Applied Physics Letters, 2008), whose shifts were 0.25 to 0.6 V in size (Sivasubramani et al., VLSI Symposium 2007). No measured shift was compared for Zr.", "limits": "There is no silicon channel, gate metal or fixed charge, and the layer was put at the interface by hand. The potentials have no explicit long-range electrostatics. PET-MAD's energies favour large dipoles more than r²SCAN's do, so it probably exaggerates differences between layers. The slab's free faces can set its gap. The melt's height is fixed by an assumed volume for each oxide, which the added thickness mostly repeats.", "note": "This is one small glass. Its step scatters from glass to glass by 0.6 to 1.2 V, depending on the layer, so only the mean of many is a prediction. A state's shares are as the DFT code divides it among the atoms, and another division would give other shares.", "zero_of_the_shifts": "The blank only adds HfO₂ to HfO₂, which should shift nothing, yet its vacuum step lies 0.26 ± 0.05 V from that of the stack with no layer, for an unknown cause. So the zero of these shifts is unsure by about that much, and those from the blank were mostly more negative than the measured ones.", "threshold_shift_of_all_cells_V": {"mean": -1.057, "standard_error": 0.075, "cells": 128, "mean_from_the_stack_with_no_layer": -0.793}, "r2SCAN": {"vacuum_step_hafnia_less_silica_eV": -1.731, "slab_gap_eV": 3.466, "highest_filled_state_shares": {"O": 0.94, "Si": 0.05, "Hf": 0.0, "Sr": 0.02, "Zr": 0.0}, "lowest_empty_state_shares": {"O": 0.39, "Si": 0.0, "Hf": 0.61, "Sr": 0.0, "Zr": 0.0}, "threshold_shift_V": 0.762, "largest_force_left_eV_per_angstrom": 0.085, "dopants": {"Sr": {"effective_coordination_number": 5.24, "oxygen_bond_angstrom": 2.511, "share_of_its_oxygens_on_Si": 0.47, "share_of_its_oxygens_on_Hf": 0.6}, "Zr": {"effective_coordination_number": 5.25, "oxygen_bond_angstrom": 2.08, "share_of_its_oxygens_on_Si": 0.27, "share_of_its_oxygens_on_Hf": 0.64}}, "Si_O_Si_bridges": 43, "oxygens_on_one_Si": 10, "O_O_bonds": 0}, "structure_from_the_learned_potentials": {"cell_angstrom": [10.5, 10.5, 29.0], "elements": "O O O Si O O Si O O Si Si Si O O Si Si O Si O Si O Si Si Si O O Si O Si O O O Si Si O O Si O O Si O O Si O O O O O O O O O O Si O Si Si O O Si O O O O O O O O Si O O O O Hf Hf O O O O O O O O Hf Hf O O Hf O O O Hf O O O O Hf Hf O O O O Hf O Hf O O O Hf O Hf Hf O O O O O Hf Hf Hf O O O Hf Hf O O Hf O Hf O O O Hf O Hf O O O O Hf O Hf O O Sr O Zr O O Sr O Sr O Sr O O O Sr Sr Zr O", "tags": "011011110011110001000010000011011101011110111101000011001110011110001010212112212221211212111111112222111222212212111221122122111222221121122211111111111111111111", "positions_angstrom": [[9.99, 1.163, 5.271], [6.575, 1.536, 10.72], [2.422, 0.248, 12.149], [6.334, 0.602, 7.06], [10.108, 8.416, 9.252], [7.715, 5.559, 12.918], [7.823, 4.142, 13.753], [0.047, 1.294, 12.468], [8.33, 4.993, 7.763], [7.31, 4.896, 9.027], [10.337, 1.926, 9.227], [5.597, 7.437, 9.704], [8.31, 9.922, 10.618], [0.119, 3.234, 10.196], [10.016, 8.405, 7.651], [2.273, 7.023, 6.881], [2.165, 5.665, 5.983], [9.093, 6.416, 12.582], [5.89, 4.426, 8.347], [10.462, 2.546, 6.06], [2.137, 4.033, 8.052], [7.879, 7.685, 5.837], [4.113, 5.082, 11.149], [8.198, 4.75, 6.146], [9.816, 9.944, 7.15], [5.176, 10.099, 6.508], [4.969, 8.501, 6.73], [7.59, 0.715, 6.042], [5.854, 2.51, 11.813], [6.905, 6.449, 9.404], [8.616, 7.689, 7.275], [10.201, 0.199, 18.348], [9.886, 4.682, 10.305], [9.467, 8.795, 10.679], [2.608, 6.528, 8.406], [5.143, 3.807, 11.103], [9.007, 10.452, 5.825], [2.606, 4.714, 10.554], [10.322, 5.289, 16.818], [7.596, 0.631, 9.823], [0.682, 2.484, 16.517], [3.49, 7.952, 6.286], [2.755, 6.066, 13.733], [8.834, 7.511, 11.413], [8.769, 1.638, 9.377], [4.695, 1.636, 12.51], [8.546, 9.016, 5.074], [8.289, 4.351, 10.176], [6.987, 0.029, 8.426], [0.841, 7.789, 6.93], [8.214, 6.169, 5.304], [1.482, 3.083, 5.699], [4.527, 6.274, 10.194], [3.424, 0.97, 13.272], [6.249, 7.796, 5.992], [5.566, 3.624, 6.948], [1.948, 5.232, 9.131], [6.112, 6.824, 15.444], [0.827, 0.823, 9.907], [2.477, 4.132, 6.467], [10.492, 2.224, 7.642], [6.904, 3.044, 12.955], [5.774, 8.38, 10.959], [0.246, 9.348, 11.554], [4.005, 5.525, 12.726], [5.664, 2.043, 7.261], [4.088, 3.887, 6.32], [4.992, 8.235, 8.319], [0.882, 0.38, 11.514], [6.736, 4.058, 5.9], [0.347, 5.57, 9.344], [9.41, 3.754, 5.716], [3.567, 0.404, 21.913], [3.614, 0.167, 19.763], [2.155, 5.661, 22.397], [1.776, 6.925, 12.868], [2.295, 9.159, 20.196], [8.776, 2.162, 23.877], [8.778, 9.158, 23.878], [4.91, 8.99, 19.862], [1.04, 0.411, 22.112], [6.291, 3.912, 22.113], [0.718, 9.162, 23.924], [6.258, 9.275, 18.259], [10.071, 0.41, 23.504], [3.878, 1.879, 16.353], [2.056, 9.396, 16.025], [2.156, 9.161, 22.398], [9.979, 5.434, 19.734], [8.776, 5.662, 23.88], [4.929, 0.526, 18.274], [1.158, 2.024, 18.525], [8.257, 3.661, 17.839], [9.405, 3.769, 14.024], [9.559, 7.127, 13.911], [8.464, 1.748, 15.833], [8.64, 7.261, 19.764], [9.402, 3.571, 16.104], [8.819, 7.405, 21.92], [3.526, 9.159, 23.871], [8.819, 0.406, 21.921], [0.717, 2.162, 23.925], [8.703, 0.027, 16.645], [7.099, 9.514, 16.286], [0.968, 9.093, 17.685], [6.292, 0.413, 22.112], [3.566, 3.908, 21.914], [1.038, 3.911, 22.11], [4.819, 7.411, 23.499], [2.325, 5.806, 20.206], [7.407, 9.162, 22.405], [2.154, 2.162, 22.397], [7.946, 9.22, 20.254], [5.965, 2.161, 23.926], [7.497, 5.583, 20.284], [10.111, 2.363, 19.728], [2.557, 1.98, 20.085], [4.819, 0.41, 23.498], [10.071, 3.91, 23.503], [4.595, 6.575, 16.514], [4.194, 4.531, 16.493], [1.041, 7.41, 22.111], [6.292, 7.412, 22.114], [8.616, 3.932, 19.763], [4.819, 3.911, 23.498], [5.966, 5.661, 23.926], [7.45, 4.303, 15.331], [0.934, 5.78, 18.431], [10.268, 7.696, 18.658], [7.406, 2.162, 22.404], [3.524, 2.159, 23.868], [3.526, 5.662, 23.869], [0.719, 5.66, 23.924], [10.071, 7.41, 23.503], [10.03, 9.066, 16.229], [3.502, 7.437, 19.714], [3.568, 7.407, 21.913], [7.565, 2.191, 20.312], [2.214, 7.378, 18.011], [8.816, 3.909, 21.921], [7.406, 5.662, 22.406], [5.966, 9.163, 23.925], [8.799, 0.637, 19.854], [7.402, 7.589, 18.275], [4.026, 10.316, 14.274], [6.206, 2.668, 16.66], [4.648, 8.662, 17.099], [2.65, 3.356, 15.874], [4.69, 6.295, 18.642], [2.29, 0.27, 18.118], [5.385, 7.966, 13.264], [3.459, 6.984, 14.881], [0.944, 3.413, 12.724], [7.578, 0.431, 18.304], [8.392, 6.997, 16.042], [1.947, 3.918, 18.14], [2.118, 4.751, 14.476], [10.047, 5.28, 11.806], [0.87, 8.756, 13.968], [3.99, 4.095, 19.514], [3.733, 10.344, 16.356], [2.615, 2.135, 14.062]]}, "structure_after_r2SCAN": {"cell_angstrom": [10.5, 10.5, 29.0], "elements": "O O O Si O O Si O O Si Si Si O O Si Si O Si O Si O Si Si Si O O Si O Si O O O Si Si O O Si O O Si O O Si O O O O O O O O O O Si O Si Si O O Si O O O O O O O O Si O O O O Hf Hf O O O O O O O O Hf Hf O O Hf O O O Hf O O O O Hf Hf O O O O Hf O Hf O O O Hf O Hf Hf O O O O O Hf Hf Hf O O O Hf Hf O O Hf O Hf O O O Hf O Hf O O O O Hf O Hf O O Sr O Zr O O Sr O Sr O Sr O O O Sr Sr Zr O", "tags": "011011110011110001000010000011011101011110111101000011001110011110001010212112212221211212111111112222111222212212111221122122111222221121122211111111111111111111", "positions_angstrom": [[9.99, 1.163, 5.271], [6.574, 1.477, 10.675], [2.418, 0.123, 12.053], [6.334, 0.602, 7.06], [10.117, 8.374, 9.242], [7.701, 5.462, 12.811], [7.79, 4.044, 13.632], [0.045, 1.214, 12.389], [8.33, 4.993, 7.763], [7.31, 4.896, 9.027], [10.354, 1.863, 9.204], [5.604, 7.435, 9.69], [8.303, 9.859, 10.606], [0.14, 3.179, 10.153], [10.016, 8.405, 7.651], [2.273, 7.023, 6.881], [2.165, 5.665, 5.983], [9.09, 6.307, 12.497], [5.89, 4.426, 8.347], [10.462, 2.546, 6.06], [2.137, 4.033, 8.052], [7.879, 7.685, 5.837], [4.125, 5.023, 11.087], [8.198, 4.75, 6.146], [9.816, 9.944, 7.15], [5.176, 10.099, 6.508], [4.969, 8.501, 6.73], [7.59, 0.715, 6.042], [5.808, 2.436, 11.726], [6.92, 6.449, 9.405], [8.616, 7.689, 7.275], [10.144, -0.012, 18.157], [9.885, 4.614, 10.234], [9.45, 8.728, 10.657], [2.608, 6.528, 8.406], [5.118, 3.724, 10.995], [9.007, 10.452, 5.825], [2.608, 4.691, 10.517], [10.272, 5.052, 16.634], [7.612, 0.58, 9.814], [0.605, 2.267, 16.35], [3.49, 7.952, 6.286], [2.747, 5.927, 13.603], [8.818, 7.439, 11.374], [8.795, 1.577, 9.387], [4.656, 1.544, 12.4], [8.546, 9.016, 5.074], [8.285, 4.288, 10.144], [6.987, 0.029, 8.426], [0.841, 7.789, 6.93], [8.214, 6.169, 5.304], [1.482, 3.083, 5.699], [4.554, 6.256, 10.196], [3.405, 0.856, 13.162], [6.249, 7.796, 5.992], [5.566, 3.624, 6.948], [1.937, 5.233, 9.114], [6.04, 6.652, 15.286], [0.842, 0.74, 9.848], [2.477, 4.132, 6.467], [10.492, 2.224, 7.642], [6.827, 2.958, 12.891], [5.779, 8.399, 10.926], [0.23, 9.266, 11.525], [4.048, 5.391, 12.679], [5.664, 2.043, 7.261], [4.088, 3.887, 6.32], [4.992, 8.235, 8.319], [0.875, 0.286, 11.449], [6.736, 4.058, 5.9], [0.328, 5.533, 9.289], [9.41, 3.754, 5.716], [3.475, 0.168, 21.696], [3.536, -0.058, 19.576], [2.062, 5.424, 22.181], [1.798, 6.744, 12.667], [2.195, 8.932, 19.991], [8.683, 1.926, 23.661], [8.685, 8.922, 23.662], [4.822, 8.771, 19.681], [0.947, 0.175, 21.896], [6.198, 3.676, 21.896], [0.626, 8.925, 23.708], [6.204, 9.075, 18.1], [9.979, 0.174, 23.288], [3.765, 1.72, 16.283], [2.011, 9.217, 15.86], [2.064, 8.924, 22.182], [9.888, 5.201, 19.519], [8.684, 5.426, 23.664], [4.877, 0.323, 18.116], [1.088, 1.796, 18.33], [8.157, 3.431, 17.645], [9.358, 3.615, 13.873], [9.592, 6.954, 13.839], [8.368, 1.545, 15.614], [8.548, 7.022, 19.551], [9.34, 3.35, 15.934], [8.727, 7.169, 21.704], [3.433, 8.922, 23.654], [8.727, 0.17, 21.705], [0.625, 1.925, 23.709], [8.618, -0.178, 16.425], [7.006, 9.319, 16.094], [0.893, 8.878, 17.49], [6.199, 0.177, 21.896], [3.474, 3.672, 21.698], [0.946, 3.674, 21.893], [4.727, 7.174, 23.283], [2.243, 5.579, 20.0], [7.315, 8.925, 22.189], [2.062, 1.925, 22.181], [7.834, 8.993, 20.034], [5.873, 1.925, 23.71], [7.405, 5.347, 20.07], [10.032, 2.152, 19.512], [2.467, 1.756, 19.902], [4.726, 0.173, 23.282], [9.979, 3.674, 23.287], [4.529, 6.404, 16.352], [4.158, 4.356, 16.335], [0.948, 7.174, 21.895], [6.2, 7.176, 21.898], [8.537, 3.7, 19.554], [4.727, 3.674, 23.282], [5.874, 5.424, 23.71], [7.432, 4.2, 15.21], [0.862, 5.565, 18.248], [10.184, 7.462, 18.454], [7.314, 1.926, 22.188], [3.432, 1.922, 23.652], [3.434, 5.426, 23.653], [0.627, 5.423, 23.708], [9.979, 7.174, 23.287], [9.964, 8.868, 16.046], [3.416, 7.219, 19.512], [3.476, 7.17, 21.697], [7.479, 1.955, 20.1], [2.144, 7.154, 17.799], [8.724, 3.673, 21.705], [7.314, 5.425, 22.19], [5.873, 8.927, 23.709], [8.73, 0.419, 19.642], [7.309, 7.361, 18.074], [4.021, 10.207, 14.16], [6.122, 2.515, 16.4], [4.575, 8.476, 16.955], [2.577, 3.211, 15.757], [4.622, 6.084, 18.477], [2.227, 0.047, 17.942], [5.342, 7.909, 13.196], [3.384, 6.888, 14.754], [0.938, 3.329, 12.61], [7.524, 0.217, 18.098], [8.331, 6.778, 15.879], [1.889, 3.706, 17.946], [2.097, 4.628, 14.361], [10.054, 5.2, 11.732], [0.89, 8.544, 13.837], [3.94, 3.87, 19.292], [3.672, 10.174, 16.225], [2.593, 2.013, 13.95]]}, "run_times": ["melt and quench of 2 cells with the learned potential PET-MAD, 64 runs (162 atoms): 3,407 to 6,170 s each on 4 vCPUs (AMD EPYC).", "r²SCAN relaxation, 128 runs (162 atoms): 111 to 1,262 s each on 16 vCPUs (AMD EPYC, Intel Xeon).", "HSE06 single point, 4 runs (162 atoms): 439 to 702 s each on 16 vCPUs (AMD EPYC)."]}